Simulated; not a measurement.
{"formula": "MnIn2F4", "space_group": "I4/mmm", "property": "phonon spectrum", "method": {"name": "harmonic phonons by finite displacements in r²SCAN+U", "program": "Our DFT code for the forces and phonopy 4.13 for the dynamical matrices, with our own scripts for the force constants, their interpolation and the sums", "known_error": "In our tests of r²SCAN, 11 of 136 crystals with a measured structure had an imaginary mode, and in 7 crystals whose lowest mode was at 20i to 73i cm⁻¹, VASP's lay within 9 cm⁻¹ of it. Those tests had phonopy's usual interpolation, and not this one, which hasn't been tested against measurement. It's least sure for the softest sound waves, which it can make too stiff or too soft, above all in layers, chains or molecules."}, "notes": ["The force constants are from frozen waves at 5 distinct wavevectors, on a superlattice that is at least 8 Å across.", "Its magnetic state has less symmetry than its space group, as has any distortion that comes with it, which can split modes, and where it makes two kinds of one named point, the softer is listed.", "The LO–TO splitting is from Born charges and ε∞ found by perturbation theory in our DFT code with PBEsol+U, on the crystal as relaxed in PBEsol+U, with a U of 3.9 eV on Mn, so the longitudinal modes and the highest frequency are less sure than the rest.", "The optical frequencies at Γ are without the shift of the longitudinal modes.", "The zone's boundary is listed only where a wave doubles the cell.", "A negative frequency is an imaginary one.", "Wavevectors q are in the reciprocal axes of the conventional cell.", "The remaining notes are on the crystal's structure and ground state.", "In our tests on five chlorides and bromides, the gap in r²SCAN with a U was up to 1.5 eV too narrow. We have tested no fluoride, whose gap may be several eV too narrow.", "r²SCAN+U can choose the wrong magnetic order, or give one to a crystal that really has none."], "caution": "Some of these results are doubtful; see the notes after them.", "values": {"has_imaginary_modes": true, "most_imaginary_frequency_cm-1": -112, "most_imaginary_at": "q = (1/2, 1/2, 0)", "highest_frequency_cm-1": 465, "optical_frequencies_at_gamma_cm-1": [-81, -81, -66, -66, -58, 55, 55, 86, 96, 96, 112, 136, 136, 207, 273, 311, 401, 401], "highest_longitudinal_frequency_at_gamma_cm-1": 427, "frequencies_at_zone_boundary_cm-1": {"q = (1/2, 1/2, 0)": [-112, -111, -79, -78, -27, 42, 43, 43, 59, 66, 66, 110, 115, 135, 150, 247, 247, 255, 306, 317, 465], "q = (0, 0, 1)": [-101, -101, -50, -50, 26, 26, 66, 68, 68, 86, 96, 96, 104, 112, 135, 135, 212, 336, 350, 401, 401], "q = (1/2, 0, 1/2)": [-53, -41, 9, 16, 40, 49, 53, 59, 88, 88, 96, 111, 130, 145, 170, 185, 256, 262, 320, 400, 420]}, "dispersion_cm-1": {"(ζ, 0, 0)": {"ζ = 0": [-81, -81, -66, -58, 0, 0, 0, 55, 55, 86, 95, 96, 96, 112, 136, 207, 215, 273, 311, 401, 427], "ζ = 1/4*": [-83, -44, -39, -28, 32, 36, 44, 61, 68, 80, 99, 102, 127, 133, 150, 199, 215, 277, 312, 401, 424], "ζ = 1/2*": [-56, -30, 6, 11, 17, 52, 56, 75, 78, 89, 95, 110, 131, 154, 156, 195, 237, 284, 312, 400, 421], "ζ = 3/4*": [-70, -54, -31, -29, 34, 36, 69, 70, 78, 80, 94, 100, 105, 131, 147, 202, 205, 288, 322, 401, 426], "ζ = 1": [-101, -101, -50, -50, 26, 26, 66, 68, 68, 86, 96, 96, 104, 112, 135, 135, 212, 336, 350, 401, 401]}, "(ζ, ζ, 0)": {"ζ = 0": [-81, -81, -66, -58, 0, 0, 0, 55, 55, 86, 95, 96, 96, 112, 136, 207, 215, 273, 311, 401, 427], "ζ = 1/8*": [-84, -69, -49, -37, 23, 42, 42, 60, 64, 75, 92, 102, 115, 120, 150, 202, 211, 273, 311, 392, 434], "ζ = 1/4*": [-67, -62, -35, -17, 32, 36, 47, 62, 63, 78, 92, 105, 117, 153, 186, 187, 202, 272, 310, 368, 447], "ζ = 3/8*": [-91, -74, -58, -56, 11, 29, 32, 38, 60, 74, 83, 97, 112, 157, 158, 222, 226, 267, 308, 337, 460], "ζ = 1/2": [-112, -111, -79, -78, -27, 42, 43, 43, 59, 66, 66, 110, 115, 135, 150, 247, 247, 255, 306, 317, 465]}, "(0, 0, ζ)": {"ζ = 0": [-81, -81, -66, -66, 0, 0, 0, 55, 55, 86, 96, 96, 112, 136, 136, 140, 234, 273, 384, 401, 401], "ζ = 1/4*": [-86, -86, -62, -62, 11, 11, 23, 56, 56, 85, 96, 96, 112, 135, 136, 137, 227, 283, 381, 401, 401], "ζ = 1/2*": [-94, -94, -55, -55, 20, 20, 44, 61, 61, 82, 96, 96, 112, 127, 135, 135, 219, 302, 373, 401, 401], "ζ = 3/4*": [-99, -99, -51, -51, 25, 25, 60, 66, 66, 82, 96, 96, 112, 114, 135, 135, 214, 322, 361, 401, 401], "ζ = 1": [-101, -101, -50, -50, 26, 26, 66, 68, 68, 86, 96, 96, 104, 112, 135, 135, 212, 336, 350, 401, 401]}}, "density_of_states": {"bin_width_cm-1": 25, "percent_of_modes": [4, 10, 12, 10, 6, 6, 5, 4, 3, 3, 3, 1, 5, 1, 1, 2, 1, 3, 1], "percent_imaginary": 18.8}, "mean_frequency_cm-1": null, "zero_point_energy_meV_per_atom": null, "vibrational_entropy_J_per_K_mol_atoms": null, "isochoric_heat_capacity_J_per_K_mol_atoms": null}, "structure": {"cell": {"a": 4.216, "c": 13.599}, "sites": [["Mn", "2a", 0, 0, 0], ["In", "4e", 0, 0, 0.3468], ["F", "4c", 0, 0.5, 0], ["F", "4e", 0, 0, 0.1556]], "relaxed_in": "r²SCAN+U (U = 1.7 eV on Mn)", "starting_structure": "a calculated one from the Alexandria database"}, "ground_state": {"method": "r²SCAN+U", "program": "our DFT code", "energy_above_hull_meV_per_atom": 126, "magnetic_order": "antiferromagnetic"}, "notes_on_the_results": {"notes": ["For the interpolation, each force constant, apart from the dipoles' part, which is summed by Ewald's method, is shared among its pair's periodic images, with weights that fall as the seventh power of their distance, and the shares are then adjusted to meet Born and Huang's conditions of rotational invariance and zero stress. That leaves the modes at the superlattice's own wavevectors as they were calculated.", "There are imaginary modes at 5 of the 5 wavevectors that were calculated. The lowest calculated mode is 112i cm⁻¹ at q = (1/2, 1/2, 0). It has 91% of its kinetic energy on F, and moves the atoms mostly perpendicular to c. F moves furthest. So the crystal would distort at 0 K, unless zero-point motion prevents it. Heat can make such a structure stable, which harmonic phonons can't show.", "The sums over the modes don't count as values, since they need every mode to be real. With every imaginary mode, which is 18.8% of all, taken as a real one of the same size, the sums over the zone give a mean frequency of 140 cm⁻¹, a zero-point energy of 26.1 meV per atom, and at 298 K an entropy of 44.8 and a heat capacity of 23.5 J/(K·mol of atoms).", "The forces are those of its calculated antiferromagnetic order at 0 K.", "The dispersion's lines are in the reciprocal axes of the conventional cell, and run from Γ up to the wave that doubles the primitive cell. A point with * is interpolated, which is least sure for the lowest branches, and can make a real mode imaginary, or an imaginary one real. At ζ = 0 the longitudinal modes have their shift for that direction. On a superlattice under 10 Å across, a low mode with * can be off by half or more, as one was in our test of HfVGe. The moments make some equivalent directions unlike. Each line is only one of those, and its indices don't say which."]}, "run_times": {"this_property": ["Our DFT code, r²SCAN+U single point, 36 runs (spin-polarised): from 14 s (14 atoms, 128 k-points) to 1.7 min (28 atoms, 64 k-points) on 16 vCPUs, summing to 17 min.", "Our DFT code, PBEsol+U single point (14 atoms, 36 k-points, spin-polarised): 12 s on 4 vCPUs (Intel Xeon).", "Our DFT code, PBEsol+U relaxation (14 atoms, 36 k-points, spin-polarised, 7 steps): 30 s on 4 vCPUs (Intel Xeon).", "Our DFT code, PBEsol+U relaxation (14 atoms, 200 k-points, spin-polarised, 2 steps): 11 s on 16 vCPUs (AMD EPYC).", "Our DFT code, PBEsol+U single point with band energies, 3 runs (14 atoms, 200 k-points, spin-polarised): from 10 s (bands at 46 k-points) to 15 s (bands at 60 k-points) on 16 vCPUs (AMD EPYC), summing to 39 s.", "Our DFT code, PBEsol+U single point with band energies (14 atoms, 200 k-points, bands at 12 k-points, spin-polarised): 34 s on 4 vCPUs (Intel Xeon).", "Our DFT code, PBEsol+U DFPT permittivity and Born charges with their ground state (14 atoms, 72 k-points, further k-points of its own for the field's response, spin-polarised): 33 s on 16 vCPUs (AMD EPYC).", "phonopy, phonon spectrum and thermal properties from given force constants (7 atoms): 2 s on 4 vCPUs (AMD EPYC).", "phonopy, phonon spectrum and thermal properties from given force constants (7 atoms): 9 s on 1 vCPU (Intel Xeon).", "phonopy, phonon density of states from given force constants (7 atoms): 4 s on 1 vCPU (Intel Xeon).", "phonopy, phonon dispersion from given force constants (7 atoms): 1 s on 1 vCPU (Intel Xeon).", "Together these used 5.1 vCPU-hours."]}}